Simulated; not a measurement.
{"layers_of": "SiF", "formula": "SiF", "series": "Only the coverage changes.", "face": "Pt(111)", "about": "Part of a network of reactions for the thermal atomic layer deposition of Pt on itself. The slab was cut from the crystal at rev-vdW-DF2's lattice (a = 3.954 Å), and is 6.8 Å thick, with its lowest 50% of atoms held. In rev-vdW-DF2's tests of this slab with Cl, CO and an adatom, a finer k-mesh than the energies' moved an energy of adsorption by up to 0.02 eV (1.5%), a wider cell (where the site was the same) by 0.03 eV (1.7%), and more held layers by 0.04 eV (2.7%), where the percentages are of those energies' mean size.", "method": "Plane-wave PAW DFT in our DFT code. rev-vdW-DF2 made the structures and vibrations, from starts that learned potentials proposed, and r²SCAN+rVV10, optB88-vdW and RPBE are single points on those structures. optB88-vdW is close kin to rev-vdW-DF2, so their agreement shows little. RPBE has no dispersion, so it binds large fragments too weakly, to the slab and to each other. A star marks what is adsorbed. Energies are electronic, with no zero-point energy unless they say so. PET-MAD ran with D3 dispersion. The slab is Pt76, with its lowest 38 atoms held, in a cell of 1.29 nm² by 25 Å, with a dipole correction. Its k-mesh is 2×2 shifted for structures and 3×3 shifted for energies, which are extrapolated from a Gaussian smearing of 0.2 eV. Each energy had a search for lower electronic states. rev-vdW-DF2's also tested for a magnet, and the other methods have spin only where it found one. Each layer is the lowest that was found with every copy whole and touching the slab, and with no atom of the slab over about 1.8 Å from its site. It has to repeat with the cell, so an order that doesn't fit is missed. Copies may not come within bonding distance, of about 1.25 single bonds, except by metal, Si or B atoms, or as bare P. Nothing here tests a layer against breaking up, or against a compound of the film.", "known_errors": ["Against 9 binding energies of H, O and small molecules on Ru, Rh and Ir, derived from measurements, the mean absolute error was 0.33 eV (29% of the mean size) in rev-vdW-DF2, 0.49 (43%) in r²SCAN+rVV10, 0.33 (29%) in optB88-vdW and 0.29 (25%) in RPBE. In rev-vdW-DF2, all of them were too strong. RPBE's error is mostly that of NH₃ and two alkanes, which it binds too weakly or not at all. In rev-vdW-DF2, 7 differences between them of over 0.2 eV (0.61 on average) were 25% off, and 100% had the right sign. So rev-vdW-DF2 missed our pass mark (0.2 eV and 25%, with differences under 50% off and 85% right in sign). Trends between faces are barely tested. No measured case had a halogen, a precursor or a large ligand, or was on Mo or a compound.", "Against the 7 densest layers seen in vacuum on Ru and Rh, the mean absolute error was 0.10 of a layer (17% of the mean size) in rev-vdW-DF2, 0.14 (23%) in r²SCAN+rVV10, 0.10 (17%) in optB88-vdW and 0.08 (14%) in RPBE. Ours end where one more molecule binds by under 30 kT, partly at assumed temperatures, and Cl's and Br's were 56% and 31% too dense in rev-vdW-DF2, though slow sticking may limit the measured ones. Against 2 measured falls of binding with coverage on Ru, the mean absolute error was 0.18 eV (41% of the mean size) in rev-vdW-DF2, 0.15 (34%) in r²SCAN+rVV10, 0.18 (40%) in optB88-vdW and 0.07 (16%) in RPBE. So rev-vdW-DF2 met our pass mark (20% in the layers, and 0.2 eV and 50% in the falls). No measured case was of a large ligand, or on Mo or a compound.", "For 42 random fragments and faces, a search twice as long from another seed differed by 0.010 eV a copy on average over 216 counts (4% of their mean change with coverage), and 0.24 at worst, where no atom of the slab had moved by over 0.8 Å. Where one had, it was 0.037 eV a copy on average over 69 counts (11% of their mean change with coverage), and 0.23 at worst.", "In 54 random cases with no spin in the narrower cells, VASP's r²SCAN+rVV10 gave the changes in a copy's mean energy with coverage within 0.011 eV of this program's on average (2.4% of their mean size), and 0.05 eV at worst."], "search": "At each count the learned potential PET-MAD began 80 to 96 relaxations, of ordered and random arrangements and of changes to the lowest. Another learned potential also ranked the lowest, with short anneals. DFT relaxed up to 4 of each count, and a lower one may exist.", "reaction": "HF(g) + SiH4(g) → SiF* + 2.5 H2(g)", "how_to_read": "A further copy's energy is the mean for those added since the row before. Structures have z from the clean slab's highest atom. Only the last listed copy vibrates, with everything else still, and it needn't be a typical one.", "clean_face_in_rev-vdW-DF2": {"sides_Å": [[12.19, 0.0], [-6.09, 10.55]], "repeats_of_its_smallest_cell": 19, "work_function_eV": 5.95, "highest_atoms_Å": "Pt -1.60 6.85 -2.30; Pt -1.92 9.63 -2.30; Pt 1.61 0.18 -2.30; Pt 1.29 2.96 -2.30; Pt 0.96 5.74 -2.30; Pt 0.64 8.51 -2.30; Pt 3.85 1.85 -2.30; Pt 3.53 4.63 -2.30; Pt 3.21 7.40 -2.30; Pt 2.89 10.18 -2.30; Pt 6.42 0.74 -2.30; Pt 6.10 3.52 -2.30; Pt 5.78 6.29 -2.30; Pt 5.45 9.07 -2.30; Pt 8.66 2.40 -2.30; Pt 8.34 5.18 -2.30; Pt -4.17 7.96 -2.30; Pt 11.23 1.29 -2.30; Pt -1.28 4.07 -2.30; Pt -3.20 6.67 0.00; Pt -3.52 9.45 0.00; Pt 0.01 0.00 0.00; Pt -0.31 2.78 0.00; Pt -0.63 5.56 0.00; Pt -0.96 8.34 0.00; Pt 2.25 1.67 0.00; Pt 1.93 4.45 0.00; Pt 1.61 7.23 0.00; Pt 1.29 10.01 0.00; Pt 4.82 0.56 0.00; Pt 4.50 3.34 0.00; Pt 4.18 6.12 0.00; Pt 3.86 8.89 0.00; Pt 7.06 2.23 0.00; Pt 6.74 5.01 0.00; Pt 6.42 7.78 0.00; Pt 9.63 1.12 0.00; Pt 9.31 3.89 0.00"}, "layers": [{"copies": 1, "per_nm²": 0.8, "each_further_copy_eV": {"rev-vdW-DF2": -3.53, "r²SCAN+rVV10": -3.87, "optB88-vdW": -3.47, "RPBE": -2.96, "range": "0.91 eV, 26% of their mean size (0.40 eV without RPBE)", "signs": "agree"}, "in_rev-vdW-DF2": {"copies_by_their_bonds": {"Si to 3 Pt": 1}, "bonds_to_the_slab_Å": {"Si–Pt": "2.29"}, "mean_bader_charge_e": 1.35, "work_function_eV": 5.95, "largest_move_of_a_slab_atom_Å": 0.14, "the_last_copy's_wavenumbers_cm-1": "111 112 276 277 295 910", "structure_Å": "F 0.97 5.75 3.19; Si 0.97 5.75 1.60"}}, {"copies": 3, "per_nm²": 2.3, "each_further_copy_eV": {"rev-vdW-DF2": -3.43, "r²SCAN+rVV10": -3.75, "optB88-vdW": -3.37, "RPBE": -2.85, "range": "0.90 eV, 27% of their mean size (0.38 eV without RPBE)", "signs": "agree"}, "mean_of_all_copies_eV": {"rev-vdW-DF2": -3.46, "r²SCAN+rVV10": -3.79, "optB88-vdW": -3.4, "RPBE": -2.89}, "in_rev-vdW-DF2": {"copies_by_their_bonds": {"Si to 3 Pt": 3}, "bonds_to_the_slab_Å": {"Si–Pt": "2.29"}, "to_the_nearest_other_copy_Å": "4.78 to 4.86", "mean_bader_charge_e": 1.35, "work_function_eV": 5.92, "largest_move_of_a_slab_atom_Å": 0.15, "the_last_copy's_wavenumbers_cm-1": "109 113 269 284 299 910", "structure_Å": "F 2.90 10.16 3.21; Si 2.90 10.17 1.62; F 0.93 5.72 3.22; Si 0.93 5.72 1.63; F 3.81 1.91 3.22; Si 3.82 1.89 1.63"}}, {"copies": 6, "per_nm²": 4.7, "each_further_copy_eV": {"rev-vdW-DF2": -3.24, "r²SCAN+rVV10": -3.67, "optB88-vdW": -3.18, "RPBE": -2.66, "range": "1.01 eV, 32% of their mean size (0.49 eV without RPBE)", "signs": "agree"}, "mean_of_all_copies_eV": {"rev-vdW-DF2": -3.35, "r²SCAN+rVV10": -3.73, "optB88-vdW": -3.29, "RPBE": -2.77}, "in_rev-vdW-DF2": {"copies_by_their_bonds": {"Si to 4 Pt": 5, "Si to 3 Pt": 1}, "bonds_to_the_slab_Å": {"Si–Pt": "2.29 to 2.48"}, "to_the_nearest_other_copy_Å": "3.00 to 4.79", "mean_bader_charge_e": 1.31, "work_function_eV": 6.14, "largest_move_of_a_slab_atom_Å": 0.76, "the_last_copy_is_bonded": "Si to 4 Pt", "the_last_copy's_wavenumbers_cm-1": "130 138 265 288 340 891", "structure_Å": "F 2.26 3.07 3.09; Si 2.28 3.08 1.50; F -1.40 3.49 3.16; Si -1.43 3.34 1.57; F 7.96 1.92 3.15; Si 8.15 1.86 1.57; F 5.74 6.42 3.30; Si 5.71 6.42 1.71; F 0.32 9.45 3.14; Si 0.28 9.35 1.55; F 0.47 6.24 3.15; Si 0.45 6.32 1.56"}}, {"copies": 9, "per_nm²": 7.0, "mean_of_all_copies_eV": {"rev-vdW-DF2": -3.23, "r²SCAN+rVV10": -3.6, "optB88-vdW": -3.17, "RPBE": -2.63}, "in_rev-vdW-DF2": {"copies_by_their_bonds": {"Si to 4 Pt": 9}, "bonds_to_the_slab_Å": {"Si–Pt": "2.30 to 2.46"}, "to_the_nearest_other_copy_Å": "3.13 to 3.66", "mean_bader_charge_e": 1.3, "work_function_eV": 6.29, "largest_move_of_a_slab_atom_Å": 0.88, "the_last_copy's_wavenumbers_cm-1": "111 145 255 289 319 886", "structure_Å": "F -2.06 7.52 3.13; Si -2.12 7.47 1.54; F 7.61 4.51 3.31; Si 7.87 4.47 1.74; F 0.63 5.03 3.13; Si 0.70 5.00 1.54; F 1.44 8.59 3.12; Si 1.43 8.67 1.53; F 4.47 4.33 3.31; Si 4.39 4.59 1.74; F 6.20 1.72 3.30; Si 6.03 1.52 1.73; F 5.20 8.81 3.13; Si 5.11 8.74 1.54; F -1.06 1.67 3.12; Si -1.08 1.78 1.53; F 1.98 0.09 3.12; Si 2.08 0.06 1.53"}}, {"copies": 10, "per_nm²": 7.8, "mean_of_all_copies_eV": {"rev-vdW-DF2": -3.1, "r²SCAN+rVV10": -3.46, "optB88-vdW": -3.05, "RPBE": -2.51}, "in_rev-vdW-DF2": {"copies_by_their_bonds": {"Si to 4 Pt": 10}, "bonds_to_the_slab_Å": {"Si–Pt": "2.27 to 2.54"}, "to_the_nearest_other_copy_Å": "2.97 to 3.18", "mean_bader_charge_e": 1.27, "work_function_eV": 6.28, "largest_move_of_a_slab_atom_Å": 1.29, "the_last_copy's_wavenumbers_cm-1": "92 153 244 265 374 882", "structure_Å": "F 5.02 7.98 3.20; Si 5.04 7.99 1.61; F -4.07 7.86 3.18; Si -3.74 8.01 1.62; F 3.27 4.08 3.28; Si 3.32 4.01 1.69; F -1.25 2.38 3.22; Si -1.46 2.74 1.69; F 2.79 10.24 3.08; Si 2.67 10.36 1.49; F 1.20 0.69 3.20; Si 1.15 0.72 1.61; F 5.50 0.23 3.50; Si 5.64 0.04 1.92; F 6.44 4.34 3.29; Si 6.75 3.84 1.81; F 2.03 6.84 2.83; Si 2.20 6.74 1.24; F -1.15 6.33 3.40; Si -1.16 6.52 1.82"}}, {"copies": 12, "per_nm²": 9.3, "mean_of_all_copies_eV": {"rev-vdW-DF2": -2.81, "r²SCAN+rVV10": -3.16, "optB88-vdW": -2.74, "RPBE": -2.2}, "in_rev-vdW-DF2": {"copies_by_their_bonds": {"Si to 4 Pt": 12}, "bonds_to_the_slab_Å": {"Si–Pt": "2.25 to 2.65"}, "to_the_nearest_other_copy_Å": "2.78 to 3.05", "contacts_of_bonding_length_between_copies": {"Si–Si": 2}, "mean_bader_charge_e": 1.26, "work_function_eV": 6.19, "largest_move_of_a_slab_atom_Å": 1.65, "the_last_copy's_wavenumbers_cm-1": "131 166 252 298 322 887", "structure_Å": "F 2.34 9.22 3.30; Si 2.37 9.25 1.71; F 0.01 7.53 3.48; Si -0.39 7.33 1.94; F 2.80 0.66 2.96; Si 2.89 0.75 1.36; F 5.60 1.91 3.26; Si 5.57 2.13 1.69; F -4.70 8.84 3.51; Si -4.34 8.56 1.98; F 8.36 2.51 3.28; Si 8.66 2.38 1.72; F 1.04 3.67 3.02; Si 0.79 3.60 1.44; F 3.44 5.06 3.16; Si 3.70 4.76 1.62; F 7.17 5.46 3.63; Si 7.50 5.56 2.07; F 4.95 7.54 2.92; Si 5.17 7.68 1.34; F -0.23 0.90 3.35; Si -0.46 0.84 1.77; F -1.72 4.46 3.65; Si -1.95 4.82 2.12"}}, {"copies": 13, "per_nm²": 10.1, "mean_of_all_copies_eV": {"rev-vdW-DF2": -2.67, "r²SCAN+rVV10": -2.98, "optB88-vdW": -2.6, "RPBE": -2.03}, "in_rev-vdW-DF2": {"copies_by_their_bonds": {"Si to 4 Pt": 6, "Si to 3 Pt": 5, "Si to 1 Pt": 1, "Si to 2 Pt": 1}, "bonds_to_the_slab_Å": {"Si–Pt": "2.26 to 2.96"}, "to_the_nearest_other_copy_Å": "2.31 to 3.19", "contacts_of_bonding_length_between_copies": {"Si–Si": 4}, "mean_bader_charge_e": 1.17, "work_function_eV": 5.96, "largest_move_of_a_slab_atom_Å": 1.11, "the_last_copy_is_bonded": "Si to 2 Pt", "the_last_copy's_wavenumbers_cm-1": "103 175 218 249 431 833", "structure_Å": "F 1.72 7.20 3.68; Si 0.73 7.69 2.48; F 7.61 5.36 3.19; Si 7.83 5.59 1.62; F 0.72 10.84 3.56; Si 0.35 9.95 2.26; F 9.33 2.64 3.06; Si 9.34 2.64 1.46; F -4.66 9.12 3.25; Si -4.47 8.88 1.68; F 3.23 4.57 3.38; Si 3.21 4.53 1.79; F 0.00 1.10 3.05; Si -0.03 1.13 1.45; F 3.07 1.25 3.18; Si 3.29 1.16 1.60; F 3.38 9.82 3.41; Si 3.23 9.85 1.82; F 6.06 3.00 3.16; Si 6.04 2.82 1.57; F 4.73 7.22 3.41; Si 4.77 7.22 1.83; F 0.37 4.19 3.39; Si 0.20 4.39 1.82; F -1.86 5.86 3.71; Si -1.37 6.73 2.44"}}], "denser_layers": "With 14 copies DFT's relaxations left no such layer: a copy broke up (4 starts); one of the slab's atoms left its site (2 starts). So the last row is where the search ended, and a real layer may saturate before or after it.", "lower_structures": ["In rev-vdW-DF2, with 12 in the cell, a start in which one of the slab's atoms left its site ended 0.43 eV a cell lower, so that layer is at best metastable.", "In rev-vdW-DF2, with 13 in the cell, a start in which one of the slab's atoms left its site ended 3.63 eV a cell lower, so that layer is at best metastable."], "whether_the_methods_agree_on_further_copies": {"margin_eV": 0.05, "on_each_member's_sign": {"agree": 3, "disagree": 0}, "on_each_pair's_order": {"agree": 3, "disagree": 0}}, "doubts": ["Some of these results are doubtful; see the notes after them."], "notes_on_the_results": {"doubts": ["With 9, 10, 12, 13 in the cell, atoms of the slab move by up to 1.6 Å, which the listed structures don't show. So those energies include a lifting of atoms or a rebuilding of the face, which wasn't searched for itself. They can lie several eV a cell above the lowest, so no further copy's energy is listed between such a row and the next."]}, "run_times": ["a search for a fragment's layers with the learned potential PET-MAD (106 atoms): 4,476 s on 16 vCPUs (Intel Xeon).", "anneals by molecular dynamics, and relaxations with a learned potential, and not DFT, 9 runs (78 to 106 atoms): 91 to 159 s each on one shared H100.", "relaxations with a learned potential, and not DFT, 9 runs (78 to 106 atoms): 1 to 3 s each on one shared H100.", "rev-vdW-DF2 relaxation of a slab in our DFT code, 41 runs (76 to 106 atoms): 66 to 1,833 s each on 16 vCPUs (AMD EPYC, Intel Xeon).", "rev-vdW-DF2 single point on a slab in our DFT code, with a search for lower electronic states, 9 runs (76 to 102 atoms): 26 to 939 s each on 16 vCPUs (AMD EPYC, Intel Xeon).", "r²SCAN+rVV10 single point on a slab in our DFT code, with a search for lower electronic states, 8 runs (76 to 102 atoms): 201 to 984 s each on 16 vCPUs (AMD EPYC, Intel Xeon).", "optB88-vdW single point on a slab in our DFT code, with a search for lower electronic states, 8 runs (76 to 102 atoms): 68 to 238 s each on 16 vCPUs (AMD EPYC, Intel Xeon).", "RPBE single point on a slab in our DFT code, with a search for lower electronic states, 8 runs (76 to 102 atoms): 59 to 88 s each on 16 vCPUs (AMD EPYC, Intel Xeon).", "rev-vdW-DF2 force constants of an adsorbate by finite differences in our DFT code, 7 runs (78 to 102 atoms): 253 to 2,637 s each on 16 vCPUs (AMD EPYC, Intel Xeon)."]}